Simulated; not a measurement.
{"material": "amorphous Si₂₀In₁₂Te₆₈", "nominal_atomic_percent": {"In": 12.0, "Si": 20.0, "Te": 68.0}, "how_its_cells_were_made": "A learned potential (a NEP) cooled 6 melts of about 100 atoms (starting temperature 1200 K) at 0.7 K/ps, under 0.3 GPa, and another, PET-MAD, annealed them. VASP, in r²SCAN+rVV10 without spin, then relaxed each glass's atoms and volume at 0 K. The melts were cooled under a load, which was chosen to bring six trial glasses near their measured densities. So fast a quench leaves more disorder than a real glass has, and the composition may really crystallise or unmix.", "cell": "Number 1 of 6. One cell's values scatter about the glass's.", "atoms_in_the_cell": {"In": 12, "Si": 20, "Te": 68}, "structure": {"method": "A learned potential's quench, last relaxed in r²SCAN+rVV10 by our DFT code.", "cubic_cell_side_angstrom": 15.295, "positions_angstrom": {"In": [[1.57, 10.4, 11.21], [12.01, 7.59, 14.78], [11.82, 5.79, 9.49], [11.69, 14.12, 9.07], [0.33, 14.0, 9.77], [4.75, 7.0, 12.7], [12.46, 2.19, 7.52], [9.76, 12.73, 2.47], [4.61, 6.36, 8.79], [13.96, 6.3, 5.28], [7.24, 9.07, 7.4], [3.84, 5.36, 0.44]], "Si": [[3.34, 10.35, 4.44], [13.96, 7.72, 11.73], [5.52, 10.2, 10.36], [5.21, 13.68, 4.11], [2.8, 6.8, 3.91], [13.27, 8.96, 3.12], [1.5, 15.25, 13.78], [9.95, 2.18, 10.48], [11.98, 8.99, 11.41], [8.38, 11.6, 9.51], [4.32, 1.4, 5.87], [4.23, 14.72, 15.24], [9.45, 2.14, 12.82], [13.42, 1.26, 3.57], [9.62, 14.93, 15.02], [13.74, 12.74, 3.45], [5.72, 12.26, 2.32], [2.81, 1.89, 8.65], [7.34, 4.66, 15.13], [10.17, 5.48, 2.41]], "Te": [[5.64, 5.22, 6.44], [14.48, 6.82, 2.3], [4.1, 15.17, 7.87], [13.8, 4.69, 7.69], [0.01, 2.85, 3.04], [7.65, 10.95, 3.18], [9.53, 4.24, 9.12], [14.06, 0.51, 5.88], [2.73, 3.27, 6.49], [10.04, 12.83, 11.0], [1.69, 8.04, 2.0], [10.15, 0.29, 7.14], [10.32, 12.53, 15.01], [0.53, 1.49, 9.59], [4.78, 1.49, 1.41], [12.63, 8.8, 5.52], [11.2, 9.34, 1.67], [14.34, 10.86, 1.82], [0.99, 10.13, 5.39], [14.74, 3.26, 0.33], [13.47, 14.68, 1.85], [10.11, 8.28, 12.93], [9.13, 7.74, 2.58], [8.95, 4.59, 13.2], [4.77, 8.25, 4.55], [12.38, 1.4, 10.32], [13.78, 12.66, 8.19], [4.45, 9.22, 8.22], [14.73, 8.22, 14.09], [0.3, 8.28, 9.9], [3.44, 4.52, 3.07], [8.06, 6.61, 6.47], [6.28, 7.0, 15.21], [7.76, 0.36, 13.4], [15.17, 11.16, 13.39], [7.19, 14.58, 5.4], [11.57, 12.37, 4.64], [4.59, 12.0, 5.87], [11.4, 1.22, 14.15], [8.33, 0.67, 9.19], [12.54, 11.42, 11.9], [2.33, 5.98, 13.53], [6.07, 12.98, 15.23], [8.02, 4.08, 2.22], [3.36, 0.11, 3.85], [1.9, 13.98, 0.64], [11.35, 8.53, 9.02], [5.37, 3.2, 14.45], [1.44, 2.47, 13.91], [13.31, 5.32, 11.83], [6.71, 2.03, 5.4], [3.83, 15.1, 12.77], [14.86, 14.07, 12.61], [8.84, 11.37, 7.06], [1.43, 6.87, 6.0], [11.3, 4.76, 4.59], [11.02, 2.12, 3.36], [2.52, 12.36, 9.53], [4.17, 9.84, 12.49], [6.13, 12.63, 10.05], [6.52, 6.16, 10.8], [8.87, 0.08, 2.1], [2.27, 5.29, 9.87], [4.04, 3.21, 10.39], [0.55, 12.89, 4.86], [11.79, 5.02, 0.56], [7.88, 9.19, 10.34], [3.51, 11.04, 2.01]]}}, "density": {"method": "The volume that VASP's r²SCAN+rVV10 gave after the learned potential's quench.", "known_error": "It was about 4% under the measured density in 32 chalcogenide glasses and films.", "g_per_cm3": 4.93}, "thermal_conductivity": {"method": "Calculated by the harmonic theory of Allen and Feldman, in r²SCAN+rVV10 without spin, by our plane-wave PAW DFT code. That relaxed the cell's atoms again at its volume, to 0.003 eV/Å, and found its force constants by perturbation theory, at 300 eV and Γ. They were interpolated to 4×4×4 wavevectors, with the long-ranged forces of the Born charges. A mode's diffusivity sums its couplings to the others by the heat flux, and we gave that sum's delta function a Gaussian's standard deviation of 0.32 meV, which is four spacings of the lower half of the modes. The modes have Bose–Einstein statistics, and the structure is frozen at every temperature. Anharmonicity, the long free paths of sound waves, any electrons' heat and a film's interfaces are left out.", "known_error": "It usually reads low, and it failed its check on changes. For about 35 chalcogenide glasses and films at room temperature, it gave a median of about 0.75 of the measured value, and 0.6 to 1.15 for eight in ten. Most bulk selenides read about 0.7, as did Ge₂Sb₂Te₅, the best-measured film, while one laboratory's films and two Te-rich glasses mostly read high. It followed the changes among bulk Ge–Ga–Se glasses, but among like tellurides it did worse than assuming none. Other temperatures are unchecked, and many such glasses soften or crystallise below 600 K.", "at_300_k_w_per_m_k": 0.114, "along_x_y_and_z_at_300_k_w_per_m_k": [0.109, 0.134, 0.0993], "by_temperature_w_per_m_k": {"100 K": 0.107, "150 K": 0.111, "200 K": 0.113, "250 K": 0.114, "300 K": 0.114, "400 K": 0.115, "500 K": 0.115, "600 K": 0.115}}, "dielectric_response": {"method": "Perturbation theory in r²SCAN+rVV10 by our DFT code, on one shifted k-point, with the ions' part from the harmonic modes at Γ. One soft mode can dominate that part in a cell.", "known_error": "These weren't checked against measurements, and defect levels in a quenched cell's gap can inflate them. In 99 chalcogenide cells the electronic constant was a median 6% above that of a method in VASP, and the static one 9%. In this cell, the program warned that the k-points may be too few for this response.", "electronic_dielectric_constant": 9.82, "static_dielectric_constant": 17.8, "mean_born_charges_e": {"In": 2.65, "Si": 1.89, "Te": -1.02}}, "run_times": ["r²SCAN+rVV10 relaxation, perturbation theory with a field and Allen–Feldman sums in our DFT code (100 atoms): 2,749 s on 16 vCPUs (AMD EPYC)."]}